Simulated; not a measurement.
{"material": "amorphous La₆₁Hf₂₀Sr₁₉ oxide", "family": "amorphous high-κ oxides", "design": {"base": "La", "second": "Hf", "second_percent": 20, "third": "Sr", "third_percent": 19, "fourth": null, "fourth_percent": 0, "nitrogen": 0}, "nominal_atomic_percent": {"Hf": 7.98, "La": 24.35, "O": 60.08, "Sr": 7.58}, "method": "One cell of this glass, which learned potentials quenched from the melt and DFT then relaxed. One cell's values scatter about the glass's. Springs kept the hot anions from pairing. So fast a quench leaves more disorder than a real glass has, and the composition may really crystallise or unmix. VASP then calculated the cells in r²SCAN+rVV10 at one k-point, without spin. A cell counts as relaxed if no force is over 0.15 eV/Å. A learned potential proposes how the ions follow a strain or a field, and directions in which it slides are pinned. That can leave one cell's modulus a fifth too high. The moduli are Voigt's averages, an upper bound. Neighbours are counted within 1.32 times the cation's usual distance to its three nearest anions, and their means are over the cations. The mean bond length averages each kind of bond's median. The formation energy is from the elements' crystals and molecules, whose runs had their own cutoff and k-meshes, with no correction. The electrons' responses are plain r²SCAN's. The spectrum is of independent electrons on a finer mesh, with the empty bands raised by HSE06's shift. Tauc's line is fitted where α is 30,000 to 200,000 per cm, and no gap is given where it ends well below the cells' lowest transitions. The index is at 633 nm, from ε∞ in a finite field, with that spectrum's dispersion.", "check_against_measurements": {"summary": "Against measurements on dense films and bulk glasses of oxides and oxynitrides, this method's mean error, and its root-mean-square error in a change, were: density 1% low and 5% (45 cases); Young's modulus 18% low and 21% (29 cases); index 1% high and 3% (34 cases); dielectric constant κ 3% low and 37% (76 cases); Tauc gap 13% low and 23% (31 cases, and 1 with no value). Over amorphous materials of all sorts, they were 1% high and 2% for 50 bond lengths, and 1% high and 13% for 53 coordination numbers. No formation energy or thermal conductivity was compared.", "properties": {"density": {"bar": "met", "least_change_taken_as_resolved": "12%"}, "Young's modulus": {"bar": "missed, with an error in a change of 21% (23% among films), against a bar of 11% and 64% for predicting no change", "least_change_taken_as_resolved": "26%"}, "refractive index": {"bar": "missed, with an error in a change of 4.1% among films, against a bar of 3.5% and 19% for predicting no change", "least_change_taken_as_resolved": "7%"}, "dielectric constant κ": {"bar": "missed, with an error in a change of 37% (45% among films), against a bar of 15% and 90% for predicting no change", "least_change_taken_as_resolved": "57%"}, "Tauc gap": {"bar": "missed, with an error in a change of 23%, against a bar of 9% and 39% for predicting no change", "least_change_taken_as_resolved": "26%"}, "mean bond length": {"bar": "missed, with an error in a change of 2.7% among films, against a bar of 2% and 22% for predicting no change", "least_change_taken_as_resolved": "4%"}, "mean coordination number": {"bar": "missed, with an error in a change of 13% (15% among films), against a bar of 10% and 69% for predicting no change", "least_change_taken_as_resolved": "17%"}}}, "known_limit": "In the comparison with measurements, five of nine films with much La or Zr had a calculated κ of 1.6 to 1.8 times the measured one, though two of LaLuO₃ had a third too little. So a rise in κ that comes from adding either may not be real.", "atoms_in_the_cell": {"Hf": 8, "La": 24, "O": 59, "Sr": 7}, "density_g_per_cm3": 6.503, "youngs_modulus_gpa": 81.823, "mean_coordination": 6.231, "mean_bond_length_angstrom": 2.395, "formation_energy_ev_per_atom": -3.608, "bulk_modulus_gpa": 72.885, "shear_modulus_gpa": 31.161, "failures": [], "structure_from_the_learned_potential": {"cubic_cell_side_angstrom": 11.781, "positions_angstrom": {"Hf": [[1.061, 5.095, 4.548], [11.259, 7.295, 7.149], [6.236, 8.536, 0.261], [1.199, 10.039, 8.785], [4.829, 10.322, 2.662], [8.564, 1.536, 7.14], [8.463, 2.629, 1.305], [5.223, 4.312, 3.243]], "La": [[5.016, 1.588, 0.938], [0.823, 11.05, 2.063], [10.856, 3.937, 7.394], [2.799, 5.012, 7.568], [10.854, 7.977, 3.697], [1.267, 6.755, 10.371], [4.69, 5.545, 11.452], [4.616, 0.515, 7.792], [1.798, 4.421, 1.492], [8.407, 10.833, 1.836], [6.345, 7.578, 3.69], [3.479, 10.697, 11.161], [6.851, 2.83, 9.964], [2.476, 2.347, 10.254], [5.996, 4.183, 6.682], [2.894, 2.015, 4.157], [7.01, 10.966, 10.066], [8.219, 6.387, 9.399], [1.221, 1.37, 7.163], [10.354, 0.736, 10.216], [2.344, 10.037, 5.43], [2.732, 7.629, 2.661], [4.426, 8.186, 8.393], [10.656, 2.453, 3.865]], "O": [[7.268, 1.408, 0.119], [5.785, 10.692, 0.811], [0.764, 0.473, 3.939], [3.032, 5.378, 3.807], [3.419, 2.773, 8.125], [2.571, 9.063, 7.421], [9.229, 2.82, 8.795], [10.479, 10.152, 2.742], [5.769, 10.252, 7.799], [5.059, 0.576, 10.145], [4.61, 6.226, 7.03], [8.351, 0.057, 5.808], [4.909, 2.994, 4.888], [0.734, 6.834, 5.619], [9.0, 11.0, 11.362], [0.301, 2.346, 9.077], [8.128, 3.1, 5.851], [6.618, 6.762, 11.195], [5.275, 9.197, 10.423], [10.244, 2.041, 0.428], [4.659, 3.32, 11.108], [6.582, 1.885, 7.709], [1.251, 4.329, 11.077], [2.675, 6.459, 0.641], [3.09, 0.432, 5.942], [5.804, 5.789, 2.025], [9.359, 4.021, 2.535], [10.105, 6.413, 10.888], [6.595, 4.826, 8.878], [6.696, 10.04, 3.415], [5.031, 8.271, 1.781], [10.938, 4.488, 5.084], [2.371, 8.928, 10.087], [0.547, 10.897, 7.0], [9.672, 6.095, 7.358], [11.658, 8.394, 8.761], [1.121, 9.206, 3.535], [8.817, 1.209, 2.846], [0.553, 5.727, 8.225], [6.532, 2.977, 2.427], [10.634, 1.72, 6.346], [8.098, 8.636, 0.868], [2.604, 0.96, 0.343], [2.94, 10.078, 1.658], [0.04, 10.722, 10.334], [4.11, 9.058, 4.15], [3.763, 3.284, 2.185], [1.57, 3.637, 5.999], [6.3, 5.41, 4.672], [0.943, 3.351, 3.317], [8.135, 8.682, 9.24], [3.328, 6.213, 9.574], [8.203, 4.035, 11.568], [4.571, 0.468, 3.121], [10.308, 8.672, 5.932], [0.564, 6.213, 2.835], [8.601, 7.199, 3.458], [2.42, 11.748, 8.998], [8.697, 0.013, 8.594]], "Sr": [[8.713, 5.119, 4.646], [6.774, 1.274, 4.309], [10.626, 11.11, 5.253], [10.044, 8.937, 10.722], [8.077, 9.785, 7.081], [10.62, 4.002, 10.796], [8.45, 6.059, 1.149]]}}, "structure_relaxed_by_dft": {"cubic_cell_side_angstrom": 11.729, "positions_angstrom": {"Hf": [[1.073, 5.083, 4.488], [11.211, 7.282, 7.096], [6.203, 8.488, 0.305], [1.163, 9.982, 8.747], [4.83, 10.267, 2.701], [8.55, 1.54, 7.109], [8.395, 2.63, 1.326], [5.186, 4.315, 3.247]], "La": [[4.984, 1.557, 0.958], [0.849, 11.043, 1.99], [10.821, 3.939, 7.351], [2.829, 5.001, 7.474], [10.804, 7.948, 3.638], [1.27, 6.722, 10.297], [4.705, 5.489, 11.314], [4.586, 0.513, 7.737], [1.834, 4.409, 1.442], [8.36, 10.812, 1.81], [6.296, 7.554, 3.803], [3.442, 10.629, 11.105], [6.823, 2.783, 9.932], [2.45, 2.308, 10.202], [5.996, 4.143, 6.662], [2.865, 1.996, 4.121], [6.982, 10.878, 10.0], [8.179, 6.345, 9.37], [1.199, 1.354, 7.112], [10.322, 0.724, 10.196], [2.284, 9.96, 5.407], [2.737, 7.605, 2.632], [4.424, 8.152, 8.345], [10.617, 2.448, 3.826]], "O": [[7.25, 1.366, 0.151], [5.792, 10.617, 0.85], [0.738, 0.509, 3.916], [3.077, 5.365, 3.796], [3.403, 2.769, 8.084], [2.485, 8.958, 7.4], [9.168, 2.854, 8.751], [10.459, 10.089, 2.594], [5.737, 10.194, 7.763], [5.019, 0.552, 10.111], [4.662, 6.27, 6.95], [8.316, 0.059, 5.784], [4.883, 2.983, 4.895], [0.734, 6.817, 5.555], [8.953, 10.942, 11.285], [0.288, 2.33, 9.027], [8.098, 3.105, 5.828], [6.601, 6.735, 11.152], [5.245, 9.128, 10.404], [10.193, 2.037, 0.452], [4.619, 3.266, 11.073], [6.554, 1.865, 7.669], [1.25, 4.309, 10.992], [2.7, 6.455, 0.6], [3.059, 0.399, 5.911], [5.794, 5.767, 2.028], [9.304, 4.03, 2.535], [10.062, 6.379, 10.86], [6.468, 4.806, 8.924], [6.683, 10.075, 3.487], [5.044, 8.233, 1.865], [10.916, 4.481, 5.045], [2.34, 8.884, 10.05], [0.482, 10.85, 6.99], [9.613, 6.086, 7.281], [11.556, 8.363, 8.735], [1.113, 9.168, 3.512], [8.784, 1.21, 2.867], [0.572, 5.718, 8.143], [6.498, 2.948, 2.423], [10.576, 1.72, 6.304], [8.072, 8.603, 0.847], [2.54, 0.929, 0.385], [2.958, 10.008, 1.66], [0.075, 10.678, 10.357], [4.096, 9.03, 4.194], [3.751, 3.262, 2.183], [1.582, 3.614, 5.937], [6.296, 5.372, 4.672], [0.956, 3.354, 3.257], [8.088, 8.631, 9.189], [3.326, 6.17, 9.475], [8.139, 4.017, 11.532], [4.514, 0.461, 3.128], [10.278, 8.656, 5.872], [0.585, 6.195, 2.786], [8.534, 7.2, 3.475], [2.399, 11.687, 8.946], [8.676, 0.032, 8.558]], "Sr": [[8.698, 5.126, 4.646], [6.732, 1.246, 4.313], [10.562, 11.071, 5.17], [10.015, 8.892, 10.731], [8.044, 9.726, 7.009], [10.564, 3.98, 10.758], [8.389, 6.039, 1.179]]}}, "run_times": ["melt and quench on the learned potential PET-MAD-S 1.6 (with VASP's single points, to correct its pressure), 6 runs (98 to 100 atoms): 9,315 to 23,705 s each on 4 vCPUs (AMD EPYC).", "r²SCAN+rVV10 relaxation in VASP, 6 runs (98 to 100 atoms): 847 to 4,164 s each on 16 vCPUs (AMD EPYC, Intel Xeon).", "r²SCAN response to a field in VASP, 4 runs (98 to 100 atoms): 1,720 to 3,802 s each on 16 vCPUs (AMD EPYC, Intel Xeon).", "r²SCAN+rVV10 force constants in VASP, 4 runs (98 to 100 atoms): 1,375 to 3,470 s each on 16 vCPUs (AMD EPYC, Intel Xeon).", "r²SCAN+rVV10 elastic constants in VASP, 6 runs (98 to 100 atoms): 2,058 to 4,264 s each on 16 vCPUs (AMD EPYC, Intel Xeon).", "HSE06 levels in VASP, 4 runs (98 to 100 atoms): 380 to 560 s each on 16 vCPUs (AMD EPYC, Intel Xeon).", "r²SCAN optical spectrum in VASP, 4 runs (98 to 100 atoms): 1,429 to 2,202 s each on 16 vCPUs (AMD EPYC, Intel Xeon)."]}